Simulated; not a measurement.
{"material": "amorphous Ta₁O₂.₁₄N₀.₂₄ on monolayer MoS₂", "family": "amorphous insulators on monolayer channels", "design": {"channel": "MoS2", "host": "Ta", "guest": null, "share": 0.3, "nitrogen": 0.1}, "what": "one periodic stack of amorphous Ta₁O₂.₁₄N₀.₂₄ and monolayer MoS₂, with two interfaces", "formula": "Mo12Ta32H8N8O72S24", "method": "A stack is periodic, with one perfect trigonal prismatic sheet of 12 formula units between the two faces of a film of the insulator. The film was melted and quenched alone by the learned potential PET-MAD, with every mass set to 25 u, and four hydrogens on each face, which extra anions balance (two H₂O in an oxide). Restraints kept it within 21 Å, the anions apart, and each hydrogen on an anion near its face. That potential, with D3's dispersion, laid the sheet on the film and set the stack's height. Then r²SCAN+rVV10 relaxed its atoms for up to about eight steps at Γ, and r²SCAN at one other k-point lined up the sheet and the film's middle by the potentials at their atoms. The insulator's edges are medians over 6 cells of the glass alone, which PET-MAD quenched and r²SCAN relaxed. They are from PBE0 with 1/ε∞ of exact exchange, in one snapshot of PET-MAD's zero-point and 300 K vibrations. The sheet is cut from the 2H crystal, as r²SCAN+rVV10 relaxes that. Its edges are the free sheet's in HSE06, each moved as spin–orbit coupling moves r²SCAN's. The code is our DFT code, but for the crystal, the spin–orbit shifts and the glass's ε∞, which are VASP's.", "check_against_measurements": {"summary": "This method failed its check, against 20 barriers for holes by photoemission on MoS₂ and WS₂ of one or more layers. A change of insulator was 1.31 eV off (root mean square), where 0.5 was allowed and predicting no change gives 1.28. The values were 1.0 eV off, and the worst, one each of TiO₂ and ZnO, 2.5 eV. Three changes of channel on silica were 0.95 eV off, against 0.57. Six conduction edges by internal photoemission were from 0.4 eV too low to 1.4 eV too high. These figures are from before hydrogen was tethered to the anions in the melt. The channel's gap, which the barrier for electrons subtracts, is unchecked, as are the density, the permittivity and the bonds.", "properties": {}}, "caveats": ["The barriers rest on the dipoles of the film's faces, which the potential and the assumed amount of hydrogen set, and the standard errors leave that out. The potential feels no long-range field, and nothing keeps a film unpolarised. So a stack's barriers are for the film's middle, between faces whose own can differ by 2 eV. An insulator that is grown on a sheet may meet it quite differently, and its screening of the sheet's gap isn't included.", "A stack has a gap if r²SCAN gives it over 0.3 eV at its one k-point. The others are averaged in, and the mean is unsound if they are the majority.", "By our own rule, a cell is partly crystallised if its cations' strongest Bragg peak is over half a perfect crystal's. Glassy ones have 0.15 to 0.4 of it, and some lie between.", "The hybrid's gaps of these glasses can miss those of real films by about 2 eV either way. Silica's is 9.9 eV against a measured 8.9 (Afanas'ev and Stesmans, 2000).", "The quick quench leaves defects in some films, such as molecules of water, or silicon with under four anions."], "this_stack": {"electron_barrier_ev": 1.314, "hole_barrier_ev": 1.38, "r2scan_gap_at_one_k_point_ev": 2.129}, "mean_of_all_stacks": {"electron_barrier_ev": 0.907, "hole_barrier_ev": 1.786, "percent_with_a_gap": 100.0}, "partly_crystallised": false, "strongest_bragg_peak_of_the_cations": 0.286, "closest_pair_across_without_hydrogen": {"atoms": "S–O", "angstrom": 3.0}, "hydrogens_on_no_anion": 0, "oxygens_with_two_or_more_hydrogens": 1, "quench_ps": 14.4, "structure_from_learned_potential": {"lattice_angstrom": [[11.0, 0.0, 0.0], [-5.5, 9.526, 0.0], [0.0, 0.0, 25.77]], "sites_fractional": [["Mo", 0.1554, 0.6717, 0.0584], ["S", 0.8233, 0.339, 0.9973], ["S", 0.8226, 0.3406, 0.117], ["Mo", 0.3226, 0.0056, 0.059], ["S", 0.9907, 0.6727, 0.9976], ["S", 0.989, 0.6719, 0.1183], ["Mo", 0.156, 0.172, 0.058], ["S", 0.8238, 0.8394, 0.9977], ["S", 0.8238, 0.8392, 0.1184], ["Mo", 0.3234, 0.506, 0.0582], ["S", 0.9899, 0.1717, 0.9974], ["S", 0.9903, 0.1727, 0.1184], ["Mo", 0.4909, 0.8397, 0.0587], ["S", 0.1571, 0.5065, 0.9977], ["S", 0.1565, 0.5058, 0.1183], ["Mo", 0.4903, 0.3396, 0.0582], ["S", 0.1567, 0.0053, 0.998], ["S", 0.1554, 0.0056, 0.1186], ["Mo", 0.657, 0.6722, 0.058], ["S", 0.3232, 0.3394, 0.9977], ["S", 0.323, 0.3389, 0.1183], ["Mo", 0.8243, 0.0061, 0.0583], ["S", 0.4901, 0.6731, 0.998], ["S", 0.4905, 0.6724, 0.1186], ["Mo", 0.6575, 0.1723, 0.0581], ["S", 0.3223, 0.8394, 0.9993], ["S", 0.3229, 0.8388, 0.119], ["Mo", 0.8233, 0.5066, 0.0573], ["S", 0.4901, 0.1717, 0.9987], ["S", 0.4908, 0.1733, 0.1184], ["Mo", 0.9897, 0.8382, 0.058], ["S", 0.6558, 0.5056, 0.9974], ["S", 0.6574, 0.5063, 0.1182], ["Mo", 0.99, 0.3388, 0.0577], ["S", 0.6583, 0.0064, 0.9984], ["S", 0.6582, 0.0071, 0.1187], ["O", 0.1259, 0.8076, 0.5749], ["Ta", 0.331, 0.2516, 0.5966], ["Ta", 0.2255, 0.9537, 0.4074], ["Ta", 0.8548, 0.1001, 0.7553], ["Ta", 0.937, 0.7404, 0.5897], ["Ta", 0.9042, 0.3177, 0.2899], ["O", 0.5937, 0.6924, 0.5109], ["O", 0.2986, 0.7338, 0.5474], ["O", 0.4957, 0.4346, 0.5806], ["Ta", 0.8576, 0.3773, 0.5952], ["N", 0.0279, 0.5844, 0.4738], ["N", 0.6348, 0.5889, 0.7599], ["O", 0.1329, 0.6638, 0.7458], ["Ta", 0.5647, 0.1661, 0.6808], ["O", 0.4803, 0.2331, 0.6391], ["O", 0.5522, 0.2167, 0.7487], ["O", 0.8733, 0.5362, 0.3896], ["O", 0.2239, 0.9173, 0.7149], ["O", 0.2471, 0.3358, 0.3443], ["Ta", 0.6254, 0.3213, 0.2983], ["Ta", 0.4666, 0.5887, 0.7727], ["N", 0.4316, 0.4242, 0.4535], ["Ta", 0.0647, 0.1555, 0.3644], ["O", 0.0534, 0.4711, 0.5923], ["N", 0.72, 0.2114, 0.3276], ["O", 0.9847, 0.9345, 0.5956], ["O", 0.3566, 0.6677, 0.3035], ["Ta", 0.5864, 0.6309, 0.5782], ["O", 0.695, 0.4446, 0.4706], ["O", 0.265, 0.5154, 0.5237], ["Ta", 0.2542, 0.5765, 0.6], ["Ta", 0.3784, 0.4859, 0.3058], ["O", 0.4275, 0.7226, 0.4414], ["O", 0.2542, 0.7029, 0.6488], ["O", 0.488, 0.1654, 0.2606], ["O", 0.3629, 0.1693, 0.8879], ["O", 0.846, 0.2605, 0.7507], ["Ta", 0.8734, 0.9827, 0.6381], ["Ta", 0.0143, 0.4639, 0.7599], ["O", 0.2185, 0.2561, 0.5398], ["O", 0.4779, 0.859, 0.8991], ["O", 0.7486, 0.2615, 0.6527], ["O", 0.9565, 0.9274, 0.697], ["Ta", 0.0292, 0.8171, 0.719], ["O", 0.5765, 0.9257, 0.3656], ["O", 0.7781, 0.6683, 0.8721], ["O", 0.7103, 0.0159, 0.4646], ["O", 0.4655, 0.674, 0.6089], ["O", 0.1498, 0.2072, 0.8731], ["O", 0.3443, 0.1348, 0.4355], ["O", 0.3283, 0.9107, 0.3611], ["Ta", 0.393, 0.7639, 0.3656], ["O", 0.8652, 0.4918, 0.7827], ["Ta", 0.7657, 0.5858, 0.8057], ["O", 0.372, 0.4704, 0.8302], ["O", 0.4734, 0.9727, 0.6771], ["O", 0.4151, 0.8941, 0.7802], ["O", 0.6235, 0.3999, 0.8383], ["O", 0.2025, 0.6659, 0.3954], ["O", 0.7901, 0.4154, 0.2616], ["O", 0.7568, 0.9865, 0.6989], ["N", 0.7933, 0.2547, 0.5393], ["Ta", 0.543, 0.6233, 0.439], ["O", 0.1313, 0.0318, 0.3588], ["Ta", 0.2047, 0.2949, 0.8128], ["Ta", 0.4907, 0.2237, 0.8189], ["O", 0.4806, 0.6164, 0.3674], ["Ta", 0.3049, 0.9193, 0.5413], ["O", 0.8688, 0.0498, 0.3796], ["Ta", 0.2276, 0.6519, 0.4763], ["O", 0.031, 0.8164, 0.4253], ["O", 0.75, 0.9755, 0.5826], ["O", 0.9624, 0.6942, 0.6633], ["O", 0.9371, 0.7573, 0.7833], ["O", 0.0759, 0.4205, 0.6964], ["O", 0.547, 0.1017, 0.8471], ["Ta", 0.5467, 0.9235, 0.8315], ["O", 0.7502, 0.7309, 0.6174], ["Ta", 0.2416, 0.3555, 0.4776], ["O", 0.0334, 0.4717, 0.3278], ["O", 0.5362, 0.7505, 0.8167], ["O", 0.9917, 0.21, 0.3036], ["N", 0.0571, 0.1825, 0.7546], ["O", 0.1039, 0.4187, 0.8094], ["Ta", 0.1584, 0.2999, 0.6904], ["Ta", 0.3206, 0.7991, 0.7148], ["O", 0.8706, 0.711, 0.5201], ["N", 0.5237, 0.4438, 0.2813], ["Ta", 0.7256, 0.1014, 0.3929], ["O", 0.3199, 0.0962, 0.5599], ["Ta", 0.5454, 0.2981, 0.4358], ["O", 0.6098, 0.1707, 0.4305], ["O", 0.4058, 0.6873, 0.7259], ["N", 0.2697, 0.87, 0.4715], ["O", 0.7272, 0.6774, 0.4237], ["O", 0.7472, 0.0195, 0.8159], ["O", 0.5065, 0.0025, 0.5506], ["O", 0.313, 0.4114, 0.734], ["O", 0.984, 0.1722, 0.644], ["O", 0.8965, 0.2887, 0.4119], ["Ta", 0.8792, 0.6434, 0.4514], ["O", 0.5768, 0.3528, 0.3681], ["Ta", 0.0075, 0.4813, 0.4031], ["O", 0.8215, 0.5216, 0.5881], ["O", 0.1695, 0.4601, 0.4388], ["O", 0.226, 0.183, 0.6569], ["O", 0.1147, 0.2034, 0.4354], ["O", 0.2846, 0.4473, 0.2414], ["O", 0.3214, 0.2098, 0.7961], ["O", 0.9617, 0.3368, 0.2187], ["Ta", 0.6915, 0.0602, 0.5319], ["O", 0.2613, 0.4153, 0.6254], ["H", 0.9266, 0.3802, 0.195], ["H", 0.4801, 0.0745, 0.2618], ["H", 0.5418, 0.4705, 0.2426], ["H", 0.2017, 0.4481, 0.2298], ["H", 0.276, 0.1804, 0.888], ["H", 0.4537, 0.9135, 0.9217], ["H", 0.3963, 0.1693, 0.9227], ["H", 0.8387, 0.7664, 0.8791]]}, "structure_after_r2scan": {"lattice_angstrom": [[11.0, 0.0, 0.0], [-5.5, 9.526, 0.0], [0.0, 0.0, 25.77]], "sites_fractional": [["Mo", 0.173, 0.7095, 0.0576], ["S", 0.8399, 0.3765, 0.9966], ["S", 0.8396, 0.3781, 0.1166], ["Mo", 0.3396, 0.0433, 0.0583], ["S", 0.0071, 0.7105, 0.9966], ["S", 0.0062, 0.7098, 0.1179], ["Mo", 0.1737, 0.2102, 0.0574], ["S", 0.84, 0.8763, 0.9969], ["S", 0.8406, 0.8772, 0.1182], ["Mo", 0.3402, 0.5432, 0.0578], ["S", 0.0073, 0.2099, 0.9966], ["S", 0.0074, 0.2101, 0.1179], ["Mo", 0.5072, 0.8765, 0.058], ["S", 0.1742, 0.5435, 0.9968], ["S", 0.1728, 0.5426, 0.1182], ["Mo", 0.507, 0.3776, 0.0578], ["S", 0.1737, 0.0433, 0.9971], ["S", 0.1728, 0.0435, 0.1185], ["Mo", 0.6733, 0.7099, 0.0578], ["S", 0.3405, 0.3771, 0.9968], ["S", 0.3402, 0.3765, 0.1184], ["Mo", 0.8407, 0.0437, 0.0575], ["S", 0.5068, 0.7095, 0.9975], ["S", 0.5068, 0.7095, 0.1187], ["Mo", 0.6736, 0.2094, 0.0576], ["S", 0.3403, 0.8774, 0.9978], ["S", 0.3395, 0.876, 0.1185], ["Mo", 0.8397, 0.5444, 0.0569], ["S", 0.5071, 0.2103, 0.9982], ["S", 0.5072, 0.2105, 0.1185], ["Mo", 0.007, 0.8768, 0.0575], ["S", 0.6723, 0.5436, 0.9967], ["S", 0.6739, 0.5437, 0.1184], ["Mo", 0.0071, 0.3765, 0.0571], ["S", 0.6738, 0.0432, 0.9972], ["S", 0.6743, 0.0435, 0.1184], ["O", 0.1102, 0.7897, 0.5747], ["Ta", 0.3265, 0.24, 0.5965], ["Ta", 0.2112, 0.9445, 0.4107], ["Ta", 0.867, 0.0749, 0.7437], ["Ta", 0.9277, 0.7297, 0.5937], ["Ta", 0.8935, 0.3121, 0.2897], ["O", 0.5798, 0.6853, 0.5112], ["O", 0.2829, 0.7141, 0.5497], ["O", 0.4935, 0.4222, 0.5785], ["Ta", 0.8455, 0.366, 0.5941], ["N", 0.0157, 0.5753, 0.4759], ["N", 0.6467, 0.5826, 0.7587], ["O", 0.1504, 0.6427, 0.7511], ["Ta", 0.5579, 0.1486, 0.6782], ["O", 0.4761, 0.2242, 0.6388], ["O", 0.5573, 0.2024, 0.7464], ["O", 0.8618, 0.5286, 0.3924], ["O", 0.213, 0.8964, 0.7184], ["O", 0.2374, 0.327, 0.3469], ["Ta", 0.6101, 0.3098, 0.2982], ["Ta", 0.4743, 0.578, 0.7703], ["N", 0.4221, 0.4184, 0.4531], ["Ta", 0.0523, 0.1459, 0.3651], ["O", 0.0402, 0.4488, 0.5932], ["N", 0.7085, 0.2028, 0.3269], ["O", 0.9845, 0.9233, 0.6078], ["O", 0.3418, 0.6587, 0.3044], ["Ta", 0.5818, 0.6182, 0.5768], ["O", 0.6839, 0.4361, 0.4719], ["O", 0.2503, 0.4979, 0.5242], ["Ta", 0.2415, 0.5546, 0.6023], ["Ta", 0.3663, 0.4768, 0.3079], ["O", 0.4155, 0.7156, 0.442], ["O", 0.2467, 0.6835, 0.6504], ["O", 0.4721, 0.1571, 0.2596], ["O", 0.3753, 0.1549, 0.8874], ["O", 0.8623, 0.2406, 0.7448], ["Ta", 0.8482, 0.9636, 0.638], ["Ta", 0.0205, 0.4427, 0.7602], ["O", 0.2172, 0.2405, 0.5367], ["O", 0.5098, 0.8628, 0.8974], ["O", 0.7424, 0.2399, 0.6491], ["O", 0.9298, 0.9274, 0.7094], ["Ta", 0.0207, 0.822, 0.7215], ["O", 0.5624, 0.9177, 0.3651], ["O", 0.7801, 0.6512, 0.8704], ["O", 0.7065, 0.0082, 0.4617], ["O", 0.4532, 0.6501, 0.6073], ["O", 0.1632, 0.1977, 0.8757], ["O", 0.3343, 0.1259, 0.4384], ["O", 0.3116, 0.9004, 0.364], ["Ta", 0.3789, 0.755, 0.3663], ["O", 0.8702, 0.4731, 0.7803], ["Ta", 0.7708, 0.5671, 0.8046], ["O", 0.3834, 0.4585, 0.8282], ["O", 0.4566, 0.9566, 0.6728], ["O", 0.4294, 0.8897, 0.7773], ["O", 0.629, 0.3845, 0.8366], ["O", 0.1896, 0.6551, 0.3971], ["O", 0.7745, 0.4064, 0.2624], ["O", 0.7236, 0.9555, 0.6927], ["N", 0.7781, 0.252, 0.5354], ["Ta", 0.5333, 0.6176, 0.4395], ["O", 0.1207, 0.0229, 0.3606], ["Ta", 0.214, 0.2831, 0.8148], ["Ta", 0.4977, 0.208, 0.8171], ["O", 0.4665, 0.6097, 0.3679], ["Ta", 0.2968, 0.9025, 0.5436], ["O", 0.8554, 0.0374, 0.3769], ["Ta", 0.2149, 0.6373, 0.4781], ["O", 0.0186, 0.8071, 0.43], ["O", 0.7639, 0.9883, 0.577], ["O", 0.9501, 0.6926, 0.6685], ["O", 0.9469, 0.7421, 0.7848], ["O", 0.0938, 0.4162, 0.6957], ["O", 0.5618, 0.0917, 0.8446], ["Ta", 0.5654, 0.9169, 0.8273], ["O", 0.7393, 0.732, 0.619], ["Ta", 0.2309, 0.3443, 0.4774], ["O", 0.0201, 0.4703, 0.3273], ["O", 0.5322, 0.7337, 0.8164], ["O", 0.9826, 0.2081, 0.3045], ["N", 0.0746, 0.1752, 0.7558], ["O", 0.1096, 0.4019, 0.8113], ["Ta", 0.1648, 0.2858, 0.6933], ["Ta", 0.3186, 0.782, 0.7168], ["O", 0.8476, 0.6965, 0.5247], ["N", 0.5123, 0.4352, 0.2835], ["Ta", 0.7142, 0.0917, 0.3913], ["O", 0.3094, 0.0774, 0.5618], ["Ta", 0.5347, 0.2875, 0.437], ["O", 0.6024, 0.1621, 0.4312], ["O", 0.4165, 0.6805, 0.7238], ["N", 0.2605, 0.8591, 0.4735], ["O", 0.7179, 0.6719, 0.4254], ["O", 0.7597, 0.0002, 0.8053], ["O", 0.4998, 0.9862, 0.5495], ["O", 0.329, 0.4031, 0.7307], ["O", 0.967, 0.1499, 0.6583], ["O", 0.8909, 0.279, 0.4093], ["Ta", 0.8656, 0.6314, 0.4555], ["O", 0.5637, 0.3391, 0.3692], ["Ta", 0.9961, 0.473, 0.4025], ["O", 0.8123, 0.514, 0.5942], ["O", 0.1557, 0.45, 0.4393], ["O", 0.2191, 0.1636, 0.6558], ["O", 0.0978, 0.1914, 0.4359], ["O", 0.2666, 0.4362, 0.2454], ["O", 0.3278, 0.1955, 0.796], ["O", 0.9388, 0.3232, 0.2175], ["Ta", 0.6848, 0.057, 0.528], ["O", 0.254, 0.3912, 0.6223], ["H", 0.8956, 0.3589, 0.1933], ["H", 0.465, 0.0668, 0.2562], ["H", 0.536, 0.4681, 0.2456], ["H", 0.2039, 0.4626, 0.2301], ["H", 0.2899, 0.1673, 0.8885], ["H", 0.4788, 0.9159, 0.9178], ["H", 0.4174, 0.1679, 0.9216], ["H", 0.8388, 0.7497, 0.8774]]}, "definitions": "The barrier for holes is the channel's valence edge less the insulator's, and that for electrons is the insulator's conduction edge less the channel's. By our own rule, the glass's valence edge passes over one filled level for every 20 anions, which in oxides usually puts it 0.2 to 0.7 eV under the highest, and with nitrogen can put it further. Its conduction edge passes over up to as many empty levels that are spread over fewer than ten atoms.", "run_times": ["r²SCAN and HSE06 on the channel in our DFT code, 2 runs (3 to 12 atoms): 8 to 30 s each on 16 vCPUs (AMD EPYC, Intel Xeon).", "melt, quench and vibrations of the glass with PET-MAD, 6 runs (98 atoms): 808 to 2,066 s each on 4 vCPUs (AMD EPYC, Intel Xeon).", "r²SCAN relaxation of the glass in our DFT code, 6 runs (98 atoms): 106 to 384 s each on 16 vCPUs (AMD EPYC).", "levels of the glass in our DFT code, once with HSE06 and twice with dielectric-dependent PBE0, 6 runs (98 atoms): 179 to 394 s each on 16 vCPUs (AMD EPYC).", "melt and quench of the film with PET-MAD, 16 runs (120 atoms): 1,098 to 4,220 s each on 4 vCPUs (AMD EPYC, Intel Xeon).", "relaxation of the sheet on the film with PET-MAD and D3, 16 runs (156 atoms): 363 to 611 s each on 4 vCPUs (AMD EPYC, Intel Xeon).", "r²SCAN+rVV10 relaxation of the stack in our DFT code, 16 runs (156 atoms): 63 to 130 s each on 16 vCPUs (AMD EPYC, Intel Xeon)."]}